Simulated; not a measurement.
{"material": "amorphous SiO₂/largely crystalline HfO₂ with an oxide layer of 50% Ac and 50% Sn", "family": "dipole layers between amorphous silica and largely crystalline hafnia", "design": {"dopant": "Ac", "codopant": "Sn", "share": 50}, "added_cations_1e14_per_cm2": {"Ac": 3.63, "Sn": 3.63}, "method": "Learned potentials made this structure. NEP89 quenched the two films, and PET-MAD relaxed them, and then, with every mass set to 25 u, melted the middle of the stack at 5000 K, held it at 3200 K for 4.5 ps, cooled it to 1400 K in 9 ps and then to 100 K, and relaxed it. r²SCAN at 500 eV (PAW, Γ point, dipole correction) then relaxed it for up to 12 steps, towards 0.12 eV/Å. Atoms tagged 0 stayed where the potentials put them, and those tagged 2 moved as one body. The undoped stacks' and crystalline oxides' values were calculated beforehand in the DFT code, with the same PAW files. A threshold shift is the vacuum step of a blank, which is the same stack with a layer of HfO₂, less this stack's.", "check_against_measurements": "This method missed its check: for six elements, differences between mean shifts were 0.32 V off, where 0.25 was allowed and predicting no change gives 0.44. That supports a large change's direction, and not its size. The other quantities are unchecked. No measured shift was compared for Ac. No measured shift was compared for Sn.", "limits": "There is no silicon channel, gate metal or fixed charge, and the layer was put at the interface by hand. The potentials have no explicit long-range electrostatics. PET-MAD's energies favour large dipoles more than r²SCAN's do, so it probably exaggerates differences between layers. The slab's free faces can set its gap. The melt's height is fixed by an assumed volume for each oxide, which the added thickness mostly repeats.", "note": "This is one small glass. Its step scatters from glass to glass by 0.6 to 1.2 V, depending on the layer, so only the mean of many is a prediction. A state's shares are as the DFT code divides it among the atoms, and another division would give other shares.", "zero_of_the_shifts": "The blank only adds HfO₂ to HfO₂, which should shift nothing, yet its vacuum step lies 0.26 ± 0.05 V from that of the stack with no layer, for an unknown cause. So the zero of these shifts is unsure by about that much, and those from the blank were mostly more negative than the measured ones.", "threshold_shift_of_all_cells_V": {"mean": -0.503, "standard_error": 0.077, "cells": 111, "mean_from_the_stack_with_no_layer": -0.244}, "r2SCAN": {"vacuum_step_hafnia_less_silica_eV": 0.045, "slab_gap_eV": 1.597, "highest_filled_state_shares": {"Si": 0.01, "O": 0.94, "Hf": 0.03, "Sn": 0.0, "Ac": 0.02}, "lowest_empty_state_shares": {"Si": 0.04, "O": 0.54, "Hf": 0.02, "Sn": 0.4, "Ac": 0.02}, "threshold_shift_V": -2.187, "largest_force_left_eV_per_angstrom": 0.563, "dopants": {"Ac": {"effective_coordination_number": 5.77, "oxygen_bond_angstrom": 2.56, "share_of_its_oxygens_on_Si": 0.45, "share_of_its_oxygens_on_Hf": 0.4}, "Sn": {"effective_coordination_number": 5.11, "oxygen_bond_angstrom": 2.045, "share_of_its_oxygens_on_Si": 0.35, "share_of_its_oxygens_on_Hf": 0.47}}, "Si_O_Si_bridges": 43, "oxygens_on_one_Si": 10, "O_O_bonds": 0}, "structure_from_the_learned_potentials": {"cell_angstrom": [10.5, 10.5, 30.0], "elements": "Si Si O O O Si O Si Si O O Si O O Si O O O O O O Si O O Si Si Si Si O O O Si O O O O Si O Si O O O O O Si O O O Si O O Si O Si O O Si O O O Si O Si O O O O O Si O Si O Hf O Hf O O O O O O O O O Hf Hf Hf Hf O O O O O O O Hf Hf Hf O O O O O Hf Hf O O O O Hf O Hf O O O Hf O Hf Hf O Hf O O Hf O O O O Hf Hf Hf O Hf O O O O O Hf O Hf O O O O Sn O O Ac O Ac Sn Ac O O O Sn Ac O O O O O O O Sn", "tags": "1101001110111000010010110100001001100010000000110111110001011111001110111111111111212121212221121122212222212222121221221212122121211121211112221111111111111111111111", "positions_angstrom": [[8.788, 6.484, 12.433], [5.765, 7.574, 9.744], [6.332, 1.3, 5.435], [3.274, 2.438, 15.854], [5.314, 8.679, 8.643], [4.929, 1.329, 6.289], [3.736, 4.212, 11.454], [7.853, 3.938, 10.852], [6.984, 10.5, 14.731], [9.841, 3.925, 7.162], [6.258, 4.038, 11.187], [10.038, 0.208, 12.2], [1.163, 3.54, 11.661], [1.359, 10.039, 5.682], [8.41, 9.022, 7.629], [3.289, 8.158, 5.862], [5.456, 6.79, 6.658], [8.675, 5.128, 11.538], [3.045, 9.826, 7.875], [9.927, 9.384, 7.2], [4.518, 6.669, 10.28], [8.284, 3.799, 7.624], [2.616, 1.752, 10.422], [3.086, 10.413, 12.348], [10.483, 0.13, 6.327], [2.076, 9.719, 13.423], [7.74, 1.018, 6.21], [6.879, 6.454, 7.353], [4.402, 2.863, 6.369], [0.426, 1.409, 7.197], [0.207, 1.072, 11.012], [3.821, 6.833, 6.641], [3.861, 0.31, 5.599], [4.759, 1.928, 11.99], [7.542, 2.94, 18.874], [8.003, 7.577, 7.024], [0.567, 2.962, 7.588], [3.082, 6.84, 8.12], [1.108, 2.324, 10.576], [7.867, 2.301, 7.196], [8.279, 9.181, 9.221], [9.19, 0.723, 5.456], [6.716, 6.516, 8.972], [3.444, 5.372, 6.015], [4.472, 10.071, 8.648], [1.948, 3.514, 7.014], [9.689, 1.242, 13.413], [4.436, 10.474, 10.191], [2.856, 9.693, 6.245], [9.925, 6.524, 13.582], [8.314, 2.613, 11.686], [3.434, 5.822, 9.33], [6.562, 8.32, 10.964], [8.283, 2.11, 13.249], [8.104, 3.951, 9.216], [0.556, 2.949, 9.207], [3.469, 4.04, 6.964], [2.644, 8.222, 13.732], [7.447, 10.14, 6.991], [4.066, 2.611, 18.935], [5.028, 3.527, 12.114], [8.277, 9.576, 14.966], [2.23, 4.771, 11.666], [0.759, 2.581, 18.891], [3.98, 4.497, 8.47], [5.157, 0.792, 7.823], [2.114, 5.594, 10.243], [8.66, 10.063, 11.632], [3.713, 0.921, 11.275], [7.414, 4.981, 6.928], [8.166, 8.791, 10.783], [1.97, 0.113, 14.73], [7.443, 6.465, 20.37], [6.466, 5.81, 18.461], [7.648, 1.354, 20.383], [6.693, 1.102, 15.963], [0.741, 5.061, 18.733], [5.751, 5.255, 20.737], [3.819, 5.821, 15.792], [2.331, 0.125, 20.55], [7.111, 1.016, 13.433], [9.377, 2.612, 20.806], [2.338, 9.544, 24.556], [2.303, 5.302, 20.724], [2.336, 2.86, 23.031], [2.346, 3.867, 19.301], [5.836, 8.109, 23.036], [9.343, 9.094, 19.241], [4.086, 6.706, 22.55], [5.896, 0.162, 20.718], [9.338, 9.54, 24.561], [7.586, 9.228, 22.744], [2.336, 1.484, 24.503], [9.323, 7.728, 20.924], [5.87, 3.7, 16.804], [4.088, 0.195, 24.128], [2.281, 9.155, 19.093], [5.712, 3.922, 19.144], [2.337, 6.734, 24.506], [0.587, 9.228, 22.74], [0.59, 6.707, 22.549], [4.209, 10.351, 18.85], [0.586, 3.978, 22.738], [5.837, 2.861, 23.031], [7.588, 0.194, 24.129], [2.334, 4.293, 24.557], [7.585, 6.708, 22.55], [5.75, 7.874, 20.821], [4.085, 1.457, 22.547], [7.587, 5.444, 24.129], [0.589, 1.456, 22.545], [9.337, 2.86, 23.03], [9.096, 5.313, 20.029], [5.838, 4.289, 24.56], [9.309, 0.08, 20.739], [4.086, 5.444, 24.131], [7.588, 1.456, 22.546], [5.99, 9.246, 19.197], [0.588, 5.444, 24.128], [9.337, 6.731, 24.503], [0.534, 1.229, 20.422], [4.087, 3.978, 22.742], [8.692, 4.694, 16.971], [9.337, 8.11, 23.035], [3.967, 5.13, 18.698], [4.09, 9.23, 22.739], [9.337, 1.48, 24.499], [0.623, 7.864, 19.093], [2.338, 8.11, 23.033], [4.126, 1.201, 20.431], [0.588, 0.195, 24.127], [7.637, 7.935, 19.036], [3.988, 6.488, 20.464], [9.379, 2.147, 17.111], [5.836, 9.538, 24.565], [2.238, 9.542, 17.154], [9.338, 4.291, 24.558], [2.362, 2.628, 20.927], [5.04, 6.676, 17.324], [3.855, 7.676, 18.828], [0.486, 6.393, 20.372], [5.838, 1.478, 24.498], [7.588, 3.978, 22.741], [5.834, 6.729, 24.506], [0.579, 9.595, 12.733], [7.711, 2.929, 16.346], [5.844, 2.641, 20.846], [2.404, 7.851, 20.935], [5.2, 7.353, 13.695], [5.609, 9.621, 14.498], [0.016, 0.146, 16.298], [9.549, 3.796, 18.615], [4.081, 0.202, 16.304], [9.091, 7.573, 11.238], [0.447, 10.416, 18.834], [2.228, 5.593, 13.018], [4.37, 3.944, 15.483], [8.501, 7.056, 15.897], [6.219, 6.677, 15.656], [7.422, 6.812, 13.216], [7.613, 10.465, 18.857], [9.484, 8.763, 17.219], [5.17, 4.076, 13.639], [5.57, 8.632, 17.275], [8.18, 3.239, 14.392], [1.362, 6.625, 14.54]]}, "structure_after_r2SCAN": {"cell_angstrom": [10.5, 10.5, 30.0], "elements": "Si Si O O O Si O Si Si O O Si O O Si O O O O O O Si O O Si Si Si Si O O O Si O O O O Si O Si O O O O O Si O O O Si O O Si O Si O O Si O O O Si O Si O O O O O Si O Si O Hf O Hf O O O O O O O O O Hf Hf Hf Hf O O O O O O O Hf Hf Hf O O O O O Hf Hf O O O O Hf O Hf O O O Hf O Hf Hf O Hf O O Hf O O O O Hf Hf Hf O Hf O O O O O Hf O Hf O O O O Sn O O Ac O Ac Sn Ac O O O Sn Ac O O O O O O O Sn", "tags": "1101001110111000010010110100001001100010000000110111110001011111001110111111111111212121212221121122212222212222121221221212122121211121211112221111111111111111111111", "positions_angstrom": [[8.701, 6.433, 12.58], [5.721, 7.543, 9.705], [6.332, 1.3, 5.435], [2.936, 2.652, 15.072], [5.314, 8.679, 8.643], [4.929, 1.329, 6.289], [3.604, 4.198, 11.032], [7.753, 3.957, 10.819], [6.517, 10.414, 14.501], [9.841, 3.925, 7.162], [6.133, 4.099, 10.92], [9.779, 0.259, 12.154], [1.084, 3.528, 11.631], [1.359, 10.039, 5.682], [8.41, 9.022, 7.629], [3.289, 8.158, 5.862], [5.456, 6.79, 6.658], [8.56, 5.108, 11.627], [3.045, 9.826, 7.875], [9.927, 9.384, 7.2], [4.462, 6.676, 10.288], [8.284, 3.799, 7.624], [2.445, 1.606, 10.408], [2.959, 10.339, 12.318], [10.483, 0.13, 6.327], [1.79, 9.755, 13.303], [7.74, 1.018, 6.21], [6.879, 6.454, 7.353], [4.402, 2.863, 6.369], [0.426, 1.409, 7.197], [-0.046, 1.151, 11.002], [3.821, 6.833, 6.641], [3.861, 0.31, 5.599], [4.614, 1.973, 11.836], [6.823, 2.69, 18.502], [8.003, 7.577, 7.024], [0.567, 2.962, 7.588], [3.082, 6.84, 8.12], [0.993, 2.28, 10.579], [7.867, 2.301, 7.196], [8.279, 9.181, 9.221], [9.19, 0.723, 5.456], [6.716, 6.516, 8.972], [3.444, 5.372, 6.015], [4.472, 10.071, 8.648], [1.948, 3.514, 7.014], [9.351, 1.218, 13.392], [4.377, 10.415, 10.202], [2.856, 9.693, 6.245], [9.972, 6.409, 13.67], [8.064, 2.587, 11.622], [3.382, 5.792, 9.321], [6.505, 8.244, 10.96], [7.906, 2.03, 13.16], [8.104, 3.951, 9.216], [0.556, 2.949, 9.207], [3.469, 4.04, 6.964], [2.267, 8.199, 13.636], [7.447, 10.14, 6.991], [3.432, 2.446, 18.542], [4.888, 3.572, 11.807], [7.826, 9.556, 14.776], [2.132, 4.738, 11.447], [0.272, 2.344, 18.527], [3.98, 4.497, 8.47], [5.157, 0.792, 7.823], [1.953, 5.657, 10.104], [8.438, 10.085, 11.573], [3.599, 0.863, 11.253], [7.414, 4.981, 6.928], [8.104, 8.747, 10.777], [1.605, 0.174, 14.558], [6.811, 6.296, 20.092], [5.672, 5.775, 17.976], [6.995, 1.152, 20.038], [6.121, 0.968, 15.723], [0.1, 4.849, 18.492], [5.135, 5.088, 20.32], [2.418, 5.796, 15.631], [1.769, -0.043, 20.205], [6.746, 0.914, 13.202], [8.784, 2.479, 20.328], [1.724, 9.388, 24.224], [1.699, 5.13, 20.426], [1.722, 2.704, 22.698], [1.728, 3.693, 18.999], [5.221, 7.953, 22.704], [8.752, 8.927, 18.984], [3.472, 6.55, 22.218], [5.281, -0.04, 20.404], [8.723, 9.384, 24.229], [6.971, 9.072, 22.411], [1.721, 1.328, 24.171], [8.711, 7.579, 20.605], [5.262, 3.508, 16.528], [3.474, 0.039, 23.796], [1.657, 8.981, 18.759], [5.055, 3.758, 18.739], [1.722, 6.579, 24.174], [-0.028, 9.072, 22.408], [-0.025, 6.551, 22.217], [3.668, 10.222, 18.48], [-0.028, 3.822, 22.406], [5.222, 2.705, 22.698], [6.973, 0.038, 23.797], [1.72, 4.137, 24.225], [6.97, 6.552, 22.218], [5.174, 7.705, 20.517], [3.471, 1.301, 22.214], [6.972, 5.288, 23.797], [-0.026, 1.3, 22.213], [8.722, 2.704, 22.698], [8.435, 5.169, 19.719], [5.223, 4.133, 24.228], [8.711, -0.038, 20.408], [3.472, 5.288, 23.799], [6.973, 1.3, 22.214], [5.351, 9.027, 18.894], [-0.027, 5.288, 23.796], [8.722, 6.575, 24.171], [-0.016, 1.044, 20.081], [3.472, 3.822, 22.41], [8.048, 4.515, 16.835], [8.722, 7.954, 22.702], [3.262, 5.013, 18.325], [3.475, 9.074, 22.407], [8.722, 1.324, 24.167], [0.036, 7.659, 18.782], [1.723, 7.955, 22.701], [3.54, 1.049, 20.103], [-0.027, 0.039, 23.794], [7.061, 7.709, 18.681], [3.352, 6.312, 20.202], [8.799, 1.956, 16.928], [5.222, 9.382, 24.232], [1.769, 9.23, 16.791], [8.723, 4.135, 24.226], [1.771, 2.452, 20.6], [4.079, 6.595, 17.066], [3.333, 7.625, 18.635], [-0.135, 6.224, 20.08], [5.223, 1.322, 24.166], [6.973, 3.822, 22.408], [5.219, 6.574, 24.173], [0.339, 9.603, 12.561], [7.125, 2.743, 16.218], [5.197, 2.474, 20.482], [1.784, 7.683, 20.601], [5.02, 7.383, 13.153], [5.161, 9.53, 14.211], [-0.544, -0.038, 16.042], [8.978, 3.56, 18.404], [3.591, 0.398, 16.079], [8.996, 7.569, 11.412], [-0.118, 10.202, 18.529], [2.294, 5.602, 12.774], [4.053, 4.185, 15.041], [7.417, 6.933, 16.292], [4.933, 6.075, 15.208], [7.366, 6.726, 13.419], [6.984, 10.231, 18.56], [8.909, 8.547, 16.997], [4.96, 4.277, 13.238], [5.101, 8.308, 16.891], [7.672, 3.131, 14.287], [1.331, 6.538, 14.202]]}, "run_times": ["melt and quench of 2 cells with the learned potential PET-MAD, 64 runs (166 atoms): 2,729 to 7,114 s each on 4 vCPUs (AMD EPYC, Intel Xeon).", "r²SCAN relaxation, 127 runs (166 atoms): 375 to 3,554 s each on 16 vCPUs (AMD EPYC, Intel Xeon).", "HSE06 single point, 3 runs (166 atoms): 745 to 1,917 s each on 16 vCPUs (AMD EPYC, Intel Xeon)."]}